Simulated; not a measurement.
{"formula": "TiNi2Ga2", "space_group": "Pmmn", "property": "Bader charges", "method": {"name": "r²SCAN, with Bader's analysis of the density", "program": "our DFT code", "known_error": "In our tests on over 100 crystals, our DFT code's and VASP's mean charges of an element differed by 0.01 e in the median, and by about 0.3 e at most, in perchlorates, where our DFT code's match a calculation with all the electrons."}, "notes": ["Sites are numbered by element in the order of the structure's list, and are given only where an element's atoms differ by 0.05 e or more.", "A Bader charge is not an oxidation state: in a salt it's usually smaller, and in an alloy it also counts how the atoms share the space.", "Our own script averages the atoms' charges, and gives any maximum of the density on a bond between two like atoms of a non-metal or metalloid to those atoms.", "Electrons between the atoms, as in an electride, count as an atom's unless the density has a maximum there."], "values": {"mean_charges_e": {"Ti": 1.41, "Ni": -0.79, "Ga": 0.09}, "charges_of_unlike_sites_e": {"Ni1": -0.85, "Ni2": -0.74, "Ga1": 0.2, "Ga2": -0.02}, "mean_basin_volumes_Å3": {"Ti": 10.2, "Ni": 14.6, "Ga": 15.3}}, "structure": {"origin_choice": 2, "cell": {"a": 4.034, "b": 4.06, "c": 8.547}, "sites": [["Ti", "2a", 0.25, 0.25, 0.1791], ["Ni", "2b", 0.25, 0.75, 0.3315], ["Ni", "2b", 0.25, 0.75, 0.9993], ["Ga", "2a", 0.25, 0.25, 0.5067], ["Ga", "2a", 0.25, 0.25, 0.8288]], "relaxed_in": "r²SCAN", "starting_structure": "a calculated one from the Alexandria database"}, "ground_state": {"method": "r²SCAN", "program": "our DFT code", "energy_above_hull_meV_per_atom": 65, "magnetic_order": "none"}, "run_times": {"this_property": ["Our DFT code, r²SCAN single point with Bader charges (10 atoms, 576 k-points): 53 s on 4 vCPUs (AMD EPYC)."]}}